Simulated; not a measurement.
{"formula": "Cu3PSe2S2", "space_group": "Pmn2_1", "property": "point defect", "of": {"defect": "Ni on Cu's site", "site": ["Cu", "4b", 0.2476, 0.3406, 0.4621]}, "method": {"name": "HSE06 supercell at one k-point, with the atoms held where r²SCAN left them after a search in PBEsol, and corrected for its size, with a higher spin's energy counted from its closed shell's by a second code", "program": "VASP 6.6.1, with our DFT code for the band gap and the permittivities, our DFT code for the energy of a higher spin against its closed shell, and pydefect 0.10.1 for the correction", "known_error": "Twelve levels of V to Ni in five semiconductors, none an oxide or halide, lay 0.2 eV too near the valence band on average and up to 0.75. None of those checks against measurement had a state whose energy was counted from its closed shell's by a second code, as one is here."}, "notes": ["Where Ni has a partly filled d or f shell, its levels are less sure, since its structures and spins come from semilocal functionals, and a hybrid too can misplace such a shell.", "Only the nearest neighbours are listed, so longer bonds may be left out.", "The remaining notes are on the crystal's structure and ground state.", "r²SCAN puts Cu's and Ag's filled d levels too high, so such a compound's gap is typically 0.6 to 1.1 eV too narrow, and can close."], "caution": "Some of these results are doubtful; see the notes after them.", "structure": {"cell": {"a": 7.371, "b": 6.509, "c": 6.238}, "sites": [["Cu", "2a", 0, 0.1721, 0], ["Cu", "4b", 0.2476, 0.3406, 0.4621], ["P", "2a", 0, 0.8188, 0.492], ["Se", "2a", 0, 0.1435, 0.6127], ["Se", "2a", 0, 0.8241, 0.1311], ["S", "4b", 0.2348, 0.6623, 0.6016]], "relaxed_in": "r²SCAN", "starting_structure": "a calculated one from the Materials Project"}, "values": {"host_band_gap_eV": 1.57, "stable_charges": [1, 0], "transition_levels": [{"charges": "+1/0", "above_valence_band_eV": 0.11, "below_conduction_band_eV": 1.46}]}, "ground_state": {"method": "r²SCAN", "program": "our DFT code", "energy_above_hull_meV_per_atom": 19, "magnetic_order": "none"}, "notes_on_the_results": {"notes": ["Charges from +3 to −1 were calculated, in a supercell of 64 atoms whose images lie 11.6 Å apart. There, at one mean-value k-point, away from Γ, VASP relaxed 25 defect structures with PBEsol, and then, with r²SCAN, the best at each charge that the defect held. A relaxation stops, often at its first step in the second functional, once it is predicted to gain under 4 meV more in the first or 8 meV in the second, and that gain is counted. One that runs out of steps may have up to 50 meV left. The size correction (after Kumagai and Oba) uses a static permittivity of 11.4 to 11.8 by axis. Of two sites it is on the one that is lowest at a charge of +1, by 0.19 eV in PBEsol. Its other charges were started only there, and on another site its levels may differ.", "VASP then ran HSE06 on three of the defect's structures and on the perfect cell, with the atoms held. Those are the states that were stable in r²SCAN or might become so, with any other spin that lay lowest in PBEsol but that neither of the two could hold, and the hybrid hasn't tested any other charge. The valence-band top is the perfect cell's highest level, moved by r²SCAN's step from its k-point to the true top, and the gap of 1.6 eV is HSE06's by our DFT code.", "As the Fermi level rises through the gap, the defect's charge goes from +1 to 0. (+1/0) lies 0.11 eV above the valence-band top and 1.46 eV below the conduction-band bottom. No negative state was found to be stable in the gap (though the crossing (0/−1) lies only 0.22 eV inside the conduction band).", "At a charge of +1, with two unpaired electrons and 70% of the atoms' spin on one Ni, it has 2 S at 2.25 Å and 2 Se at 2.35 Å, where Cu had 2 S at 2.26 Å and 2 Se at 2.39 to 2.42 Å. At a charge of 0, with one unpaired electron and 91% of the atoms' spin on one Ni, it has 2 S at 2.23 Å and 2 Se at 2.34 to 2.37 Å, where Cu had 2 S at 2.26 Å and 2 Se at 2.39 to 2.42 Å.", "Where a closed shell's last filled and first empty orbitals lay close in energy and were at least partly localised, our DFT code relaxed it in r²SCAN both without spin and as a triplet. For the charge of +1, where they lay 0.12 eV apart, the triplet was then relaxed in VASP too, and there it lies 1.34 eV lower than the closed shell once the spread carriers have moved with the band edges (0.22 eV lower before), and so takes its place. Our DFT code then ran HSE06 on both spins, each held at its own structure in r²SCAN. The higher spin's energy is VASP's for the closed shell plus our DFT code's difference, and its atoms' spins are our DFT code's, by Hirshfeld's partition. In HSE06 the triplet at +1 is 0.83 eV lower than the closed shell, and takes its place. No state with opposed spins and no net moment was sought.", "The level (+1/0) lies so near the valence-band top that the charge +1 may not be stable."]}, "run_times": {"this_property": ["Our DFT code, r²SCAN single point (16 atoms, 36 k-points): 16 s on 4 vCPUs (Intel Xeon Platinum 8488C).", "Our DFT code, HSE06 single point with band energies (16 atoms, 54 k-points, bands at 3 k-points): 4.8 min on 16 vCPUs (Intel Xeon).", "Our DFT code, r²SCAN single point with band energies (16 atoms, 64 k-points, bands at 4 k-points): 5 s on 16 vCPUs (AMD EPYC).", "Our DFT code, r²SCAN DFPT Γ-point phonons, permittivity and Born charges with their ground state (16 atoms, 96 k-points, 504-point k-mesh for the density and further k-points of its own for the field's response): 4.5 min on 16 vCPUs (AMD EPYC).", "pydefect, finite-size charge corrections, 29 runs: 2 to 4 s each on 4 vCPUs, summing to 65 s.", "Our DFT code, r²SCAN relaxation of a supercell's atoms, to compare its spins, 2 runs (64 atoms, 1 k-point): 95 s (2 steps) and 15 min (spin-polarised, 3 steps) on 4 vCPUs (Intel Xeon).", "Our DFT code, HSE06 single point of a supercell, to compare its spins, 2 runs (64 atoms, 1 k-point): 3.4 min and 6.0 min (spin-polarised) on 4 vCPUs (Intel Xeon).", "Its runs, timed or not, include those on the perfect crystal, and the semilocal search for the defect's structures."]}}